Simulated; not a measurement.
{"formula": "Tb6IrBr10", "space_group": "P-1", "property": "surface energy and work function", "of": {"face": "(0 0 1)", "termination": "Br, with Br at 0.86 Å and Br at 1.55 Å beneath it as cut"}, "method": {"name": "r²SCAN+rVV10 on a slab", "program": "our DFT code", "known_error": "In our r²SCAN tests on four faces of Fe and Ni, work functions were 0.25 to 1.0 eV too low, and Fe's mean surface energy matched measurement; other magnets' are untested."}, "notes": ["The slab was started in the crystal's magnetic order, and no other was tried at the face.", "The surface stress is rough: in our test on one face of a metal, it went from 0.8 to 1.9 N/m with the mesh and the thickness.", "The cut breaks 3.2 Tb–Br (2.99 Å) bonds per nm², for the two new faces together.", "The slab is bare and stoichiometric. A learned potential (PET-OMat) chose its cut and starting positions, from which r²SCAN+rVV10 relaxed it. A reconstruction may have been missed, and no other thickness was tried.", "The values leave out spin–orbit coupling.", "The remaining notes are on the crystal's structure and ground state.", "Tb is calculated as trivalent, with its 4f electrons held in the core, so their moment and levels are left out. Its PAW file is pslibrary's, regenerated with an added f projector that was set by agreement with VASP.", "The ground state's values with spin–orbit coupling are our DFT code's without it, plus the changes that VASP finds in r²SCAN, since our DFT code can't add it with our PAW files that hold 4f electrons in the core.", "r²SCAN+rVV10 can choose the wrong magnetic order, or give one to a crystal that really has none."], "caution": "Some of these results are doubtful; see the notes after them.", "values": {"surface_energy_J_per_m2": 0.21, "work_function_eV": 3.83, "tensile_surface_stress_averaged_over_directions_N_per_m": 0.1, "outer_atoms_move_out_from_slab_middle_A": {"Br": -0.03}}, "structure": {"cell": {"a": 7.26, "b": 9.02, "c": 9.124, "alpha": 108.94, "beta": 97.29, "gamma": 106.22}, "sites": [["Tb", "2i", 0.0259, 0.7, 0.9069], ["Tb", "2i", 0.1251, 0.0439, 0.7456], ["Tb", "2i", 0.3753, 0.144, 0.1849], ["Ir", "1a", 0, 0, 0], ["Br", "2i", 0.0902, 0.3714, 0.8217], ["Br", "2i", 0.1968, 0.7292, 0.6386], ["Br", "2i", 0.2676, 0.088, 0.4637], ["Br", "2i", 0.3681, 0.4695, 0.2784], ["Br", "2i", 0.4483, 0.8172, 0.0871]], "relaxed_in": "r²SCAN+rVV10", "starting_structure": "a calculated one from the Materials Project", "slab": {"atoms": 34, "thickness_A": 16.8, "surface_cell": {"a": 7.26, "b": 9.02, "gamma": 106.2}}}, "ground_state": {"method": "r²SCAN+rVV10", "program": "our DFT code", "energy_above_hull_meV_per_atom": 0, "magnetic_order_without_4f_moments": "ferromagnetic", "kind_of_order_is_decided_in_this_method": false}, "notes_on_the_results": {"notes": ["The slab has a gap of 0.14 eV, at whose middle the Fermi level is taken.", "The atoms of so soft a crystal can stay where the learned potential left them, with forces under the limit, so the outer atoms' moves are unsure.", "The remaining notes are on the crystal's structure and ground state.", "The magnetic order is undecided, since a rougher run with opposed spins, which are slight within the atomic spheres, ended near or below parallel spins and wasn't followed up.", "The ground state's band edges weren't searched for again with spin–orbit coupling, so its gap with that may be too wide.", "In r²SCAN+rVV10, a gap as narrow as this crystal's is often half the real one, or less."]}, "run_times": {"this_property": ["The learned potential PET-OMat, first guess at the structure, which DFT may not use (17 atoms): 18 s on 4 vCPUs (Intel Xeon).", "The learned potential PET-OMat, screening and relaxations of candidate slabs, 4 runs: from 61 s (at most 96 atoms, 1 face) to 4.3 min (at most 200 atoms, 5 faces) on 16 vCPUs, summing to 10 min.", "Our DFT code, r²SCAN+rVV10 relaxation in a fixed cell, 3 runs (spin-polarised, cell with vacuum): from 2.3 min (34 atoms, 20 k-points, 5 steps) to 11 min (68 atoms, 9 k-points, 9 steps) on 16 vCPUs (AMD EPYC), summing to 22 min.", "Our DFT code, r²SCAN+rVV10 single point, 6 runs (spin-polarised): from 1.8 min (17 atoms, 384 k-points) to 8.9 min (68 atoms, 18 k-points, cell with vacuum) on 16 vCPUs (AMD EPYC), summing to 30 min.", "Our DFT code, r²SCAN+rVV10 single point with band energies, 3 runs (spin-polarised, cell with vacuum): from 4.2 min (34 atoms, 48 k-points, bands at 17 k-points) to 13 min (68 atoms, 20 k-points, bands at 14 k-points) on 16 vCPUs (AMD EPYC), summing to 26 min.", "Together these used 24 vCPU-hours.", "These runs were for 3 cuts of its faces together."]}}